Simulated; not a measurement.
{"formula": "Sr2NiCuGe4", "space_group": "Amm2", "property": "relaxed structure and formation energy", "method": {"name": "r²SCAN", "program": "dft", "known_error": "On alloys and other crystals with few anions or none in our tests, it missed measured formation enthalpies by 0.05 eV per atom and volumes by 1.5% on average. Its competing phases and elements may have used any of our builds. Put on one zero, their energies agreed within 0.13 meV per atom in nine of ten, but about one magnetic run in fifty ended in another state."}, "notes": ["A learned potential took the relaxation's first steps, and DFT finished it. No distortion of lower symmetry was looked for, except any that an order of spins or orbitals brings, so the crystal may be unstable against one.", "The hull is built from a list of measured and predicted phases of these elements, in the same method. Most of those were relaxed by a learned potential and then loosely by DFT, which in a few left the potential's cell as it was.", "In our tests the cohesive energies of 22 transition metals missed by 0.4 eV per atom on average, and a compound carries its elements' errors in proportion.", "The states at the Fermi level are averaged over about 0.1 eV.", "A label such as Sr1 counts that element's sites, in the structure's order.", "The formation energy is relative to fcc Sr (ferromagnetic in r²SCAN, unlike the real metal; the moments lower that metal by about 8 meV per Sr atom), ferromagnetic fcc Ni, fcc Cu and diamond Ge.", "Our list of phases has no other structure of this formula, so none was compared."], "values": {"formation_energy_eV_per_atom": -0.501, "energy_above_hull_meV_per_atom": 27, "cohesive_energy_eV_per_atom": 3.96, "band_gap_eV": 0.0, "states_at_fermi_level_per_eV_per_atom": 0.39, "unenhanced_sommerfeld_coefficient_mJ_per_K2_per_mol_of_atoms": 0.92, "density_g_per_cm3": 6.04, "volume_Å3_per_atom": 20.21, "magnetic_order": "none", "dimensions_of_bonding": 3, "is_polar": true, "nearest_neighbours_Å": {"Ni–Ge": 2.38, "Cu–Ge": 2.43, "Sr–Ge": 3.23}, "neighbours": {"Sr1": "10 Ge at 3.27 to 3.49 Å and 4 Cu at 3.27 Å", "Sr2": "10 Ge (6 at 3.23, 2 at 3.31 and 2 at 3.37 Å) and 4 Ni at 3.31 Å", "Ni": "5 Ge (2 at 2.38, 1 at 2.39 and 2 at 2.50 Å) and 4 Sr at 3.31 Å", "Cu": "5 Ge (1 at 2.43, 2 at 2.46 and 2 at 2.59 Å) and 4 Sr at 3.27 Å", "Ge1 and Ge4": "2 Cu at 2.46 to 2.59 Å, 2 Ni at 2.38 to 2.50 Å, 4 Ge at 3.04 Å and 4 Sr at 3.23 to 3.35 Å", "Ge2": "1 Ni at 2.39 Å, 2 Ge at 2.54 Å and 6 Sr (4 at 3.23 and 2 at 3.49 Å)", "Ge3": "1 Cu at 2.43 Å, 2 Ge at 2.54 Å and 6 Sr (4 at 3.29 and 2 at 3.37 Å)"}, "shortest_distances_of_other_pairs_Å": {"Ni–Cu": 3.92}, "lowest_mixture_of_other_formulas": [{"formula": "Sr2CuGe3", "space_group": "Fmmm", "share_of_atoms": 0.75, "formation_energy_eV_per_atom": -0.617, "structure_is_from": "Alexandria"}, {"formula": "NiGe", "space_group": "Pnma", "share_of_atoms": 0.25, "formation_energy_eV_per_atom": -0.263, "structure_is_from": "the Materials Project"}], "energy_above_that_mixture_meV_per_atom": 27}, "structure": {"cell": {"a": 4.166, "b": 4.44, "c": 17.479}, "sites": [["Sr", "2a", 0, 0, 0], ["Sr", "2b", 0.5, 0, 0.2157], ["Ni", "2a", 0, 0, 0.7903], ["Cu", "2b", 0.5, 0, 0.432], ["Ge", "2a", 0, 0, 0.3566], ["Ge", "2a", 0, 0, 0.6538], ["Ge", "2b", 0.5, 0, 0.5707], ["Ge", "2b", 0.5, 0, 0.856]], "relaxed_in": "r²SCAN", "before_relaxation": {"source": "a calculated one from the Open Quantum Materials Database", "space_group": "Amm2", "cell": {"a": 4.194, "b": 4.445, "c": 17.613}, "sites": [["Sr", "2a", 0, 0, 0], ["Sr", "2b", 0.5, 0, 0.2166], ["Ni", "2a", 0, 0, 0.7904], ["Cu", "2b", 0.5, 0, 0.4333], ["Ge", "2a", 0, 0, 0.3569], ["Ge", "2a", 0, 0, 0.6545], ["Ge", "2b", 0.5, 0, 0.5716], ["Ge", "2b", 0.5, 0, 0.8564]]}}, "notes_on_the_results": {"notes": ["No lower state came from starting with parallel or opposed spins."]}, "run_times": {"relaxation_and_ground_state": ["The learned potential PET-OMat, first guess at the structure, which DFT may not use (8 atoms): 9 s on 4 vCPUs (Intel Xeon).", "r²SCAN single point, 8 runs (8 atoms): from 8 s (224 k-points, light settings) to 28 s (512 k-points) on 4 vCPUs (AMD EPYC), summing to 2.0 min.", "r²SCAN single point, 4 runs (16 atoms, spin-polarised, light settings): from 17 s (120 k-points) to 28 s (144 k-points) on 16 vCPUs (AMD EPYC), summing to 81 s.", "r²SCAN relaxation (8 atoms, 280 k-points, 6 steps): 12 s on 16 vCPUs (AMD EPYC).", "r²SCAN single point with band energies (8 atoms, 270 k-points, bands at 238 k-points): 12 s on 16 vCPUs (AMD EPYC).", "Together these used 37 vCPU-minutes."]}}